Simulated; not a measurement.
{"formula": "ScRu", "space_group": "Pm-3m", "property": "relaxed structure and ground state", "method": {"name": "r²SCAN+D4", "program": "dft", "in_general": "The crystal is relaxed with density functional theory in a plane-wave PAW code, using r²SCAN+D4, with spin. That is r²SCAN, a meta-GGA functional, with the D4 correction for dispersion forces. DFT starts from a learned potential's guess (PET-MAD or PET-OMat) where that lies near the starting structure, and from the starting structure too where the guess goes far. A few collinear magnetic orders are tried wherever a moment survives, and the relaxation keeps the starting symmetry unless such an order lowers it. All this is at 0 K, for perfectly ordered crystals, without zero-point energy, spin–orbit coupling or a Hubbard U. D4 adds an attraction between pairs of atoms, whose strength goes by their elements, their numbers of neighbours and their estimated charges, and a term for triples. For many elements the pairs' strength can change abruptly with the number of neighbours, which put steps of up to 40 meV per atom in the energies of their measured crystals as we scaled the cells. Such steps turned up with Be, Na, Mg, K, Ca, Cr, Mn, Fe, Co, Ni, Rb, Sr, Tc, Ru, Pd, In, Sn, Cs, Ba, Eu, Re, Os, Tl and Pb, though seldom with some of them. Smaller ones, of up to about 7 meV per atom, also turned up with some of the other elements, most often Mo and W."}, "notes": ["The dispersion term of r²SCAN+D4 can change abruptly with an atom's number of neighbours. As we scaled measured crystals' cells, this put steps of up to 19 meV per atom in the energies of some with Ru. We didn't check this crystal or its elements' references for such a step. One could make its cell and energy wrong."], "structure": {"cell": {"a": 3.185}, "sites": [["Sc", "1a", 0, 0, 0], ["Ru", "1b", 0.5, 0.5, 0.5]], "relaxed_in": "r²SCAN+D4", "starting_structure": "a measured one from the Crystallography Open Database", "before_relaxation": {"space_group": "Pm-3m", "cell": {"a": 3.203}, "sites": [["Sc", "1a", 0, 0, 0], ["Ru", "1b", 0.5, 0.5, 0.5]]}}, "values": {"volume_Å3_per_atom": 16.15, "density_g_per_cm3": 7.51, "formation_energy_eV_per_atom": -0.567, "band_gap_eV": 0.0, "magnetic_order": "none"}, "measured": ["Measured at an unlisted temperature: a = 3.203 Å (Transactions of the Metallurgical Society of AIME 224, 1082, 1962; COD 1523180). The relaxed volume is 1.7% smaller."], "notes_on_the_results": {"notes": ["Relaxed ScRu: space group Pm-3m, 2 atoms in the primitive cell, 16.15 Å³ per atom, 7.51 g/cm³", "Neighbours: Sc has 8 Ru at 2.76 Å and 6 Sc at 3.18 Å. Ru has 8 Sc at 2.76 Å and 6 Ru at 3.18 Å.", "Formation energy: −0.567 eV per atom, from hcp Sc (space group P6_3/mmc, ferromagnetic in r²SCAN+D4, unlike the real metal; the moments lower it by about 40 meV per atom) and hcp Ru (space group P6_3/mmc).", "Magnetism: no moments. No lower state came from starting with parallel or opposed spins.", "Band gap (r²SCAN+D4): none, so it is a metal. The density of states at the Fermi level, averaged over about 0.1 eV, is 0.75 per eV per atom."]}, "run_times": {"this_calculation": ["r²SCAN+D4 single point, 9 runs: from 1 s (2 atoms, 13×13×13 k-mesh, light settings) to 18 s (4 atoms, 1,024 k-points, spin-polarised, light settings) on 4 vCPUs, summing to 64 s.", "r²SCAN+D4 relaxation, 2 runs (2 atoms): 10 s (2,916 k-points, 6 steps) and 11 s (6,912 k-points, 4 steps) on 4 vCPUs (Intel Xeon).", "r²SCAN+D4 single point with band energies (2 atoms, 1,372 k-points, bands at 231 k-points): 3 s on 4 vCPUs (Intel Xeon).", "Together these used 5.9 vCPU-minutes."]}}